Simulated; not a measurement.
{"series": "cyclo[CH(O)CH2CH2CHCHCH]*, on the clean faces of conductors", "what_changes": "the face", "about": "These values are gathered from the members' own records, and the series may have further members that aren't given here. A pair of members is compared in the methods that have both. The methods disagree on it if two put it in opposite orders, each by more than any stated margin, and it's otherwise too close to tell if one is within that margin. Signs are counted likewise. A percentage is null where the mean size is within the margin. Agreement between methods doesn't show that they're right.", "quantities": [{"quantity": "the energy of H2O(g) + 6 CH4(g) → cyclo[CH(O)CH2CH2CHCHCH]* + 9 H2(g), in eV", "methods_and_checks": ["Plane-wave PAW DFT. rev-vdW-DF2 made the structures and vibrations, from starts that learned potentials proposed, and r²SCAN+rVV10, optB88-vdW and RPBE are single points on those structures. optB88-vdW is close kin to rev-vdW-DF2, so their agreement shows little, and RPBE has no dispersion, so it binds large fragments too weakly. A star marks what is adsorbed. Each fragment is alone in its cell on a clean face, where a film that grows is crowded and rough. Energies are electronic, with no zero-point energy unless they say so. Against 9 binding energies of H, O and small molecules on Ru, Rh and Ir, derived from measurements, the mean absolute error was 0.33 eV (29% of the mean size) in rev-vdW-DF2, 0.49 (43%) in r²SCAN+rVV10, 0.33 (29%) in optB88-vdW and 0.29 (25%) in RPBE. In rev-vdW-DF2, all of them were too strong. RPBE's error is mostly that of NH₃ and two alkanes, which it binds too weakly or not at all. In rev-vdW-DF2, 7 differences between them of over 0.2 eV (0.61 on average) were 25% off, and 100% had the right sign. So rev-vdW-DF2 missed our pass mark (0.2 eV and 25%, with differences under 50% off and 85% right in sign). Trends between faces are barely tested. No measured case had a halogen, a precursor or a large ligand, or was on Mo or a compound."], "members": [{"member": "Mo(110)", "rev-vdW-DF2": 3.37, "r²SCAN+rVV10": 3.86, "optB88-vdW": 3.46, "RPBE": 6.17}, {"member": "Rh(111)", "rev-vdW-DF2": 4.84, "r²SCAN+rVV10": 5.26, "optB88-vdW": 4.81, "RPBE": 7.57}, {"member": "Ru(0001)", "rev-vdW-DF2": 4.29, "r²SCAN+rVV10": 4.76, "optB88-vdW": 4.31, "RPBE": 7.05}, {"member": "Ru(10-11)", "rev-vdW-DF2": 4.08, "r²SCAN+rVV10": 4.53, "optB88-vdW": 4.11, "RPBE": 6.79}, {"member": "Ru(10-15)", "rev-vdW-DF2": 4.05, "r²SCAN+rVV10": 4.52, "optB88-vdW": 4.0, "RPBE": 6.77}], "agreement": {"margin": 0.05, "all methods but RPBE": {"on_each_member's_sign": {"agree": 5, "disagree": 0}, "on_each_pair's_order": {"agree": 9, "disagree": 0, "too_close_to_tell": 1}}, "all methods": {"on_each_member's_sign": {"agree": 5, "disagree": 0}, "on_each_pair's_order": {"agree": 9, "disagree": 0, "too_close_to_tell": 1}}, "r²SCAN+rVV10 against rev-vdW-DF2": {"on_each_member's_sign": {"agree": 5, "disagree": 0}, "on_each_pair's_order": {"agree": 9, "disagree": 0, "too_close_to_tell": 1}, "mean_difference": 0.46, "mean_absolute_difference_as_percent_of_the_mean_size": 11.1, "mean_absolute_difference_in_changes_between_members_as_percent_of_their_mean_size": 5.0}, "optB88-vdW against rev-vdW-DF2": {"on_each_member's_sign": {"agree": 5, "disagree": 0}, "on_each_pair's_order": {"agree": 9, "disagree": 0, "too_close_to_tell": 1}, "mean_difference": 0.012, "mean_absolute_difference_as_percent_of_the_mean_size": 1.1, "mean_absolute_difference_in_changes_between_members_as_percent_of_their_mean_size": 10.7}, "RPBE against rev-vdW-DF2": {"on_each_member's_sign": {"agree": 5, "disagree": 0}, "on_each_pair's_order": {"agree": 9, "disagree": 0, "too_close_to_tell": 1}, "mean_difference": 2.74, "mean_absolute_difference_as_percent_of_the_mean_size": 66.5, "mean_absolute_difference_in_changes_between_members_as_percent_of_their_mean_size": 6.9}}}]}